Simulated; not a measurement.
{"formula": "Ti2VIn", "space_group": "P4/mmm", "property": "relaxed structure and formation energy", "method": {"name": "r²SCAN", "program": "dft", "known_error": "On magnetic metals in our tests, it missed measured formation enthalpies by 0.08 eV per atom and volumes by 2% on average. Its competing phases and elements may have used one too. Put on one zero, their energies agreed within 0.13 meV per atom in nine of ten, but about one magnetic run in fifty ended in another state."}, "notes": ["A learned potential took the relaxation's first steps, and DFT finished it. No distortion of lower symmetry was looked for, except any that an order of spins or orbitals brings, so the crystal may be unstable against one.", "The hull is built from a list of measured and predicted phases of these elements, in the same method. Most of those were relaxed by a learned potential and then loosely by DFT, which in a few left the potential's cell as it was.", "In our tests the cohesive energies of 22 transition metals missed by 0.4 eV per atom on average, and a compound carries its elements' errors in proportion.", "The states at the Fermi level are averaged over about 0.1 eV.", "The formation energy is relative to ω-Ti (lower in r²SCAN than its usual form), bcc V and tetragonal In.", "Our list of phases has no other structure of this formula, so none was compared.", "r²SCAN can give a metal moments that are too large, or that the real one lacks, and can choose the wrong order."], "structure": {"cell": {"a": 3.295, "c": 6.407}, "sites": [["Ti", "2g", 0, 0, 0.2175], ["V", "1c", 0.5, 0.5, 0], ["In", "1d", 0.5, 0.5, 0.5]], "relaxed_in": "r²SCAN", "before_relaxation": {"source": "a calculated one from the Open Quantum Materials Database", "space_group": "P4/mmm", "cell": {"a": 3.229, "c": 6.525}, "sites": [["Ti", "2g", 0, 0, 0.2137], ["V", "1c", 0.5, 0.5, 0], ["In", "1d", 0.5, 0.5, 0.5]]}}, "values": {"formation_energy_eV_per_atom": -0.191, "energy_above_hull_meV_per_atom": 0, "cohesive_energy_eV_per_atom": 4.3, "band_gap_eV": 0.0, "states_at_fermi_level_per_eV_per_atom": 0.67, "unenhanced_sommerfeld_coefficient_mJ_per_K2_per_mol_of_atoms": 1.59, "density_g_per_cm3": 6.24, "volume_Å3_per_atom": 17.39, "magnetic_order": "antiferromagnetic", "kind_of_order_is_decided_in_this_method": true, "net_moment_μB_per_formula_unit": 0.0, "dimensions_of_bonding": 3, "is_polar": false, "nearest_neighbours_Å": {"Ti–V": 2.71, "Ti–In": 2.95}, "neighbours": {"Ti": "4 V at 2.71 Å, 5 Ti (1 at 2.79 and 4 at 3.29 Å) and 4 In at 2.95 Å", "V": "8 Ti at 2.71 Å, 2 In at 3.20 Å and 4 V at 3.29 Å", "In": "8 Ti at 2.95 Å, 2 V at 3.20 Å and 4 In at 3.29 Å"}, "lowest_mixture_of_other_formulas": [{"formula": "Ti2In", "space_group": "I4/mmm", "share_of_atoms": 0.75, "formation_energy_eV_per_atom": -0.227, "structure_is_from": "OQMD"}, {"formula": "V", "share_of_atoms": 0.25}], "energy_above_that_mixture_meV_per_atom": -21}, "notes_on_the_results": {"notes": ["The relaxed crystal is itself among the listed phases, one from OQMD."]}, "run_times": {"relaxation_and_ground_state": ["The learned potential PET-OMat, first guess at the structure, which DFT may not use (4 atoms): 16 s on 4 vCPUs (AMD EPYC).", "r²SCAN single point, 10 runs: from 6 s (4 atoms, 600 k-points, light settings) to 24 s (8 atoms, 400 k-points, spin-polarised, light settings) on 4 vCPUs (AMD EPYC), summing to 2.2 min.", "r²SCAN single point (8 atoms, 1,536 k-points, spin-polarised): 16 s on 16 vCPUs (AMD EPYC).", "r²SCAN relaxation (4 atoms, 512 k-points, spin-polarised, 5 steps): 20 s on 4 vCPUs (AMD EPYC).", "r²SCAN relaxation, 2 runs (spin-polarised, 5 steps): 10 s (8 atoms, 256 k-points) and 22 s (4 atoms, 3,072 k-points) on 16 vCPUs (AMD EPYC).", "r²SCAN single point with band energies (8 atoms, 1,536 k-points, bands at 169 k-points, spin-polarised): 21 s on 16 vCPUs (AMD EPYC).", "Together these used 29 vCPU-minutes."]}}